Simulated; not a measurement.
{"formula": "CdSb2", "space_group": "P4_32_12", "property": "spin–orbit splittings at the band edges", "method": {"name": "r²SCAN with spin–orbit coupling", "program": "dft", "known_error": "In our tests on 11 semiconductors with no atom heavier than tellurium, r²SCAN's split-off energies were typically 5% under the measured ones (in Carrier and Wei, arXiv:cond-mat/0403409), while its gaps are usually too narrow, and its spin splittings have had only one test against measurement (Sakano et al., arXiv:1205.3005)."}, "notes": ["The bands, and so the gap, were made self-consistent with spin–orbit coupling, with no atom moved.", "Coordinates of k are in the reciprocal axes of the conventional cell.", "The remaining notes are on the crystal's structure and ground state.", "Without spin–orbit coupling, a narrow gap in r²SCAN+rVV10 of a compound of Sb, Te, Hg or Tl can be too wide as well as too narrow."], "structure": {"cell": {"a": 6.173, "c": 22.24}, "sites": [["Cd", "8b", 0.1441, 0.3603, 0.3009], ["Sb", "8b", 0.0087, 0.0204, 0.377], ["Sb", "8b", 0.1718, 0.3098, 0.804]], "relaxed_in": "r²SCAN+rVV10", "starting_structure": "a guess, made by putting other elements into another crystal's structure, and relaxing or resizing it with learned potentials"}, "values": {"r²SCAN_gap_without_the_coupling_eV": 0.9, "r²SCAN_gap_with_the_coupling_eV": 0.85, "valence_top_at": "near k = (0.48, 0.48, 0)", "conduction_bottom_at": "M", "valence_spin_splitting_meV": 19, "conduction_spin_splitting_meV": 0}, "ground_state": {"method": "r²SCAN+rVV10", "program": "dft", "energy_above_hull_meV_per_atom": 37, "magnetic_order": "none"}, "notes_on_the_results": {"notes": ["Without the coupling, neither edge is a threefold level that lies clear of the other bands, so no split-off energy is given.", "Spins at the valence edge: the next level's spin isn't opposed to the edge's. The edge and the nearest level with an opposed spin lie 19 meV apart. The edge lies 0.030 Å⁻¹ from M, where time reversal makes them meet, and 4.2 meV higher than the band there. At M the level is fourfold, or nearly, so no one linear coefficient describes it. In the directions that were tried, a step of 0.004 Å⁻¹ parts the two levels nearest the gap as an α of up to 0.08 eV Å would, which doesn't count.", "Spins at the conduction edge: the band's two branches lie within 1 meV of each other. At M the level is fourfold, or nearly, so no one linear coefficient describes it. In the directions that were tried, a step of 0.004 Å⁻¹ parts the two levels nearest the gap as an α of up to 0.06 eV Å would, which doesn't count.", "The remaining notes are on the crystal's structure and ground state.", "Another structure of this formula, one built by analogy with a form of CdAs₂, in space group I4_122, lies 17 meV per atom below the crystal."]}, "run_times": {"this_property": ["r²SCAN single point, 2 runs (24 atoms): 24 s (16 k-points) and 53 s (50 k-points) on 4 vCPUs (AMD EPYC).", "r²SCAN single point with band energies, 2 runs (24 atoms, 16 k-points): 19 s (bands at 11 k-points) and 33 s (bands at 29 k-points) on 16 vCPUs (AMD EPYC).", "r²SCAN single point with band energies (24 atoms, 16 k-points, bands at 7 k-points): 46 s on 4 vCPUs (AMD EPYC).", "r²SCAN+SOC single point with band energies (24 atoms, 16 k-points, with a search for the band edges over many further k-points): 5.2 min on 16 vCPUs (AMD EPYC).", "Together these used 1.7 vCPU-hours."]}}